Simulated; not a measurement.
{"formula": "Nb2Ni2Ru", "space_group": "P4/mbm", "property": "Bader charges", "method": {"name": "r²SCAN, with Bader's analysis of the density", "program": "our DFT code", "known_error": "In our tests on over 100 crystals, our DFT code's and VASP's mean charges of an element differed by 0.01 e in the median, and by about 0.3 e at most, in perchlorates, where our DFT code's match a calculation with all the electrons."}, "notes": ["A Bader charge is not an oxidation state: in a salt it's usually smaller, and in an alloy it also counts how the atoms share the space.", "Our own script averages the atoms' charges, and gives any maximum of the density on a bond between two like atoms of a non-metal or metalloid to those atoms.", "Electrons between the atoms, as in an electride, count as an atom's unless the density has a maximum there."], "values": {"mean_charges_e": {"Nb": 1.29, "Ni": -0.9, "Ru": -0.78}, "mean_basin_volumes_Å3": {"Nb": 12.9, "Ni": 13.1, "Ru": 18.3}}, "structure": {"cell": {"a": 6.716, "c": 3.118}, "sites": [["Nb", "4g", 0.1809, 0.6809, 0], ["Ni", "4h", 0.3772, 0.8772, 0.5], ["Ru", "2b", 0, 0, 0.5]], "relaxed_in": "r²SCAN", "starting_structure": "a calculated one from the Alexandria database"}, "ground_state": {"method": "r²SCAN", "program": "our DFT code", "energy_above_hull_meV_per_atom": 72, "magnetic_order": "none"}, "run_times": {"this_property": ["Our DFT code, r²SCAN single point with Bader charges (10 atoms, 648 k-points): 59 s on 4 vCPUs (Intel Xeon)."]}}